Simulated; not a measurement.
{"formula": "Ti3ZnC2", "space_group": "P6_3/mmc", "property": "electric field gradients and quadrupole couplings", "method": {"name": "r²SCAN", "program": "our DFT code", "known_error": "In our tests on 74 crystals, 83 quadrupole couplings of various elements lay typically 10% from the measured ones, and within 25% four times in five, though small ones can be far off."}, "notes": ["The gradients are for atoms at rest. Vzz is the tensor's principal value of largest size. A coupling is the size of eQVzz/h, for the isotope's tabulated quadrupole moment Q (Stone, IAEA, INDC(NDS)-0833, 2021). A site's number counts its element's sites in the structure's order."], "caution": "Some of these results are doubtful; see the notes after them.", "structure": {"cell": {"a": 3.064, "c": 18.532}, "sites": [["Ti", "2a", 0, 0, 0], ["Ti", "4f", "1/3", "2/3", 0.1282], ["Zn", "2b", 0, 0, 0.25], ["C", "4f", "1/3", "2/3", 0.5701]], "relaxed_in": "r²SCAN", "starting_structure": "a calculated one, made by putting other elements into a structure from the Materials Project or the Crystallography Open Database and relaxing it with the learned potential PET-OMat"}, "values": {"sites": {"Ti1": {"Vzz_1e21_V_per_m2": -0.62, "asymmetry": 0.0, "isotope": "49Ti", "quadrupole_coupling_size_MHz": 3.69, "highest_NQR_line_MHz": 0.79}, "Ti2": {"Vzz_1e21_V_per_m2": 3.32, "asymmetry": 0.0, "isotope": "49Ti", "quadrupole_coupling_size_MHz": 19.8, "highest_NQR_line_MHz": 4.25}, "Zn": {"Vzz_1e21_V_per_m2": -10.2, "asymmetry": 0.0, "Vzz_axis": "along c", "isotope": "67Zn", "quadrupole_coupling_size_MHz": 30.1, "highest_NQR_line_MHz": 9.04}, "C": {"Vzz_1e21_V_per_m2": 0.36, "asymmetry": 0.0}}}, "ground_state": {"method": "r²SCAN", "program": "our DFT code", "energy_above_hull_meV_per_atom": 31, "magnetic_order": "none"}, "repeats": [{"of": "a calculation of field gradients", "report": ["Electric field gradients at Zn, by VASP in r²SCAN, for the crystal at rest. Vzz is the tensor's principal value of largest size, in 10²¹ V/m², and η its asymmetry. C_Q is the size of eQVzz/h, for ⁶⁷Zn, which has spin 5/2 and Q = +122 mb. Every atom is held where it was in our DFT code's calculation of the field gradients.", "Zn: Vzz = −9.79 along c and η = 0, so ⁶⁷Zn has C_Q = 28.9 MHz and its highest NQR line at 8.67 MHz.", "Vzz at other sites: Ti1 −0.65, Ti2 +3.36, C +0.37.", "In our tests in r²SCAN, gradients of over 10²¹ V/m² differed between the two codes by 2.5% in the median, and by 14% or more at one site in ten.", "The number of sites follows from the structure, which the repeat holds, so it isn't checked."]}], "notes_on_the_results": {"notes": ["At Ti1, Ti2 and C, a coarser mesh of k-points may change the gradient by up to a quarter, or by 0.04 × 10²¹ V/m² where it is small."]}, "run_times": {"this_property": ["Our DFT code, r²SCAN single point with electric field gradients (12 atoms, 1,764 k-points): 15 s on 16 vCPUs (Intel Xeon).", "Our DFT code, r²SCAN single point with electric field gradients (12 atoms, 768 k-points): 12 s on 4 vCPUs (AMD EPYC).", "Together these used 4.8 vCPU-minutes."]}}